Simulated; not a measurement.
{"formula": "W3Rh2Ir3", "space_group": "Immm", "property": "Mössbauer parameters", "of": {"nucleus": "193Ir"}, "method": {"name": "r²SCAN", "program": "dft", "known_error": "These runs use's own PAW data, which differ from the ground state's."}, "notes": ["Spin–orbit coupling is left out, which can move the gradients at and beside W and Ir. In our tests it moved some heavy elements' by next to nothing, and Bi's in Bi₂Se₃ by over half."], "caution": "Some of these results are doubtful; see the notes after them.", "values": {"sites": {"Ir1": {"isomer_shift_mm_per_s": 0.75, "quadrupole_splitting_mm_per_s": 0.43, "Vzz_1e21_V_per_m2": 2.74, "asymmetry": 0.22, "Vzz_axis": "along b"}, "Ir2": {"isomer_shift_mm_per_s": 0.86, "quadrupole_splitting_mm_per_s": 0.46, "Vzz_1e21_V_per_m2": 2.79, "asymmetry": 0.66, "Vzz_axis": "along a"}}, "mean_isomer_shift_mm_per_s": 0.82}, "structure": {"cell": {"a": 3.871, "b": 3.891, "c": 15.498}, "sites": [["W", "2a", 0, 0, 0], ["W", "4j", 0.5, 0, 0.3719], ["Rh", "4i", 0, 0, 0.2519], ["Ir", "2c", 0.5, 0.5, 0], ["Ir", "4j", 0.5, 0, 0.1235]], "relaxed_in": "r²SCAN", "starting_structure": "a calculated one from the Alexandria database"}, "ground_state": {"method": "r²SCAN", "program": "dft", "energy_above_hull_meV_per_atom": 58, "magnetic_order": "none"}, "notes_on_the_results": {"notes": ["The parameters are for atoms at rest. Velocities are for the γ ray of 73 keV. The splitting has the sign of eQVzz, for the ground level's tabulated quadrupole moment Q of +751 mb (Stone, IAEA, INDC(NDS)-0833, 2021). A site's number counts its element's sites in the structure's order.", "At Ir1, a coarser mesh of k-points changes the quadrupole splitting by 0.04 mm/s.", "By Löwdin's projections in the DFT code, Ir1's d orbitals hold 7.87 electrons, and dxy + dx²−y² − (dxz + dyz)/2 − dz² is +0.01, with z along the axis of Vzz; Ir2's d orbitals hold 7.88 electrons, and dxy + dx²−y² − (dxz + dyz)/2 − dz² is +0.02, with z along the axis of Vzz. These counts move charge from anions to cations, so they compare only between sites with like neighbours, and to about 0.03 electron. A positive imbalance makes Vzz more positive, but uneven p orbitals, which aren't counted, often outweigh it.", "The isomer shift is against Ir metal, from the density at the nucleus by a straight line that is fitted to the measured shifts of 7 sites. So few sites make the known error itself unsure, and five of them are complex ions, which we calculated in salts of our own choice."]}, "run_times": {"this_property": ["r²SCAN single point with electric field gradients (8 atoms, 3,456 k-points): 88 s on 4 vCPUs (Intel Xeon).", "r²SCAN single point with electric field gradients on a coarser k-mesh as a check (8 atoms, 1,728 k-points): 93 s on 4 vCPUs (Intel Xeon).", "r²SCAN single point (8 atoms, 800 k-points): 32 s on 4 vCPUs (AMD EPYC).", "Together these used 14 vCPU-minutes."]}}